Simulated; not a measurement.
{"formula": "Ga2TeSeS", "space_group": "Cc", "property": "Bader charges", "method": {"name": "r²SCAN+rVV10, with Bader's analysis of the density", "program": "our DFT code", "known_error": "In our tests on over 100 crystals, our DFT code's and VASP's mean charges of an element differed by 0.01 e in the median, and by about 0.3 e at most, in perchlorates, where our DFT code's match a calculation with all the electrons."}, "notes": ["Sites are numbered by element in the order of the structure's list, and are given only where an element's atoms differ by 0.05 e or more.", "A Bader charge is not an oxidation state: in a salt it's usually smaller, and in an alloy it also counts how the atoms share the space.", "Our own script averages the atoms' charges, and gives any maximum of the density on a bond between two like atoms of a non-metal or metalloid to those atoms.", "The values leave out spin–orbit coupling.", "The remaining notes are on the crystal's structure and ground state.", "The gap in r²SCAN+rVV10 is typically 20 to 30% too narrow, by our tests."], "values": {"mean_charges_e": {"Ga": 1.02, "Te": -0.44, "Se": -0.7, "S": -0.9}, "charges_of_unlike_sites_e": {"Ga1": 1.09, "Ga2": 0.95}, "mean_basin_volumes_Å3": {"Ga": 15.0, "Te": 38.6, "Se": 34.8, "S": 29.0}}, "structure": {"cell": {"a": 11.679, "b": 7.116, "c": 7.424, "beta": 120.84}, "sites": [["Ga", "4a", 0, 0.0506, 0], ["Ga", "4a", 0.1727, 0.393, 0.5125], ["Te", "4a", 0.0193, 0.4083, 0.106], ["Se", "4a", 0.2068, 0.1002, 0.6764], ["S", "4a", 0.3682, 0.4356, 0.133]], "relaxed_in": "r²SCAN+rVV10", "starting_structure": "a calculated one from the Open Quantum Materials Database"}, "ground_state": {"method": "r²SCAN+rVV10", "program": "our DFT code", "energy_above_hull_meV_per_atom": 45, "magnetic_order": "none"}, "run_times": {"this_property": ["Our DFT code, r²SCAN+rVV10 single point with Bader charges (10 atoms, 144 k-points): 51 s on 4 vCPUs (AMD EPYC)."]}}